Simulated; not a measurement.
{"formula": "NbSb3O8", "space_group": "Pc", "property": "spin–orbit splittings at the band edges", "method": {"name": "r²SCAN with spin–orbit coupling", "program": "dft", "known_error": "In our tests on 11 semiconductors with no atom heavier than tellurium, r²SCAN's split-off energies were typically 5% under the measured ones (in Carrier and Wei, arXiv:cond-mat/0403409), while its gaps are usually too narrow, and its spin splittings have had only one test against measurement (Sakano et al., arXiv:1205.3005)."}, "notes": ["The bands, and so the gap, were made self-consistent with spin–orbit coupling, with no atom moved.", "Coordinates of k are in the reciprocal axes of the conventional cell.", "The remaining notes are on the crystal's structure and ground state.", "The gap in r²SCAN is typically 20 to 30% too narrow, by our tests."], "caution": "The crystal's structure or ground state is in some doubt; see the notes after the results.", "values": {"r²SCAN_gap_without_the_coupling_eV": 2.46, "r²SCAN_gap_with_the_coupling_eV": 2.45, "valence_top_at": "near k = (0.17, 0, 0.17)", "conduction_bottom_at": "zone-boundary point k = (0.5, 0.5, 0)", "valence_spin_splitting_meV": 5, "conduction_spin_splitting_meV": 0, "conduction_spin_splitting_coefficient_α_eV_Å": 0.05}, "structure": {"cell": {"a": 4.893, "b": 5.511, "c": 12.837, "beta": 112.31}, "sites": [["Nb", "2a", 0, 0.1232, 0], ["Sb", "2a", 0.2885, 0.2167, 0.7496], ["Sb", "2a", 0.5149, 0.3792, 0.5067], ["Sb", "2a", 0.7061, 0.2745, 0.2558], ["O", "2a", 0.1741, 0.3951, 0.9601], ["O", "2a", 0.2442, 0.1072, 0.4571], ["O", "2a", 0.3276, 0.0998, 0.1641], ["O", "2a", 0.4995, 0.3991, 0.6649], ["O", "2a", 0.5128, 0.4291, 0.3523], ["O", "2a", 0.6865, 0.0697, 0.8525], ["O", "2a", 0.7651, 0.3306, 0.0603], ["O", "2a", 0.8597, 0.1683, 0.5649]], "relaxed_in": "r²SCAN", "starting_structure": "a calculated one from the Materials Project"}, "ground_state": {"method": "r²SCAN", "program": "dft", "energy_above_hull_meV_per_atom": 3, "magnetic_order": "none"}, "notes_on_the_results": {"notes": ["Without the coupling, neither edge is a threefold level that lies clear of the other bands, so no split-off energy is given.", "Spins at the valence edge: the band's two branches lie 4.9 meV apart. The edge is a valley away from the k-points at which time reversal makes them meet, so it has no linear coefficient.", "Spins at the conduction edge: the band's two branches lie within 1 meV of each other. Near the zone-boundary point k = (0.5, 0.5, 0) they part by 2αk, with a linear coefficient α of 0.05 eV Å across [3 0 −1] and next to nothing along it. The spins circle round the point at right angles to k, in Rashba's pattern. Their component along any one axis makes up at most 58% of their squared length, with each direction of k weighted by its splitting squared. Rashba's pattern makes up 86% of the spins' squared length, with the same weights.", "The remaining notes are on the crystal's structure and ground state.", "Learned potentials relaxed some other structures of this formula and put them higher, and DFT didn't calculate them, so one may still be lower."]}, "run_times": {"this_property": ["r²SCAN+SOC single point with band energies (24 atoms, 32 k-points, with a search for the band edges over many further k-points): 80 s on 16 vCPUs (AMD EPYC)."]}}